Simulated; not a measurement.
{"step": "COOH* → CO* + OH*", "face": "Ti₅Si₃(0001)", "about": "Part of a network of reactions for the thermal atomic layer deposition of Ti5Si3 on itself. The slab was cut from the crystal at rev-vdW-DF2's lattice (a = 7.444, c = 5.105 Å), and is 7.7 Å thick, with its lowest 53% of atoms held and Si and Ti outermost. In rev-vdW-DF2 it had the lowest surface energy of 13 endings of 3 low-index faces that aren't polar, each in its smallest cell, at chemical potentials midway between those of the film's equilibria with its two neighbouring solids. It's a magnet in rev-vdW-DF2, with up to 0.3 μB on an atom, and the learned potentials that proposed its structures take no spin. In rev-vdW-DF2's tests of this slab with Cl, CO and an adatom, a finer k-mesh than the energies' moved an energy of adsorption by up to 0.005 eV (0.2%), and more held layers by 0.08 eV (3.8%), where the percentages are of those energies' mean size. The moments lie in the slab's held underside, and the calculated crystal has none. They vary by a few μB a cell with the method and the k-mesh, at little cost in energy. r²SCAN+rVV10 would make the clean slab a stronger magnet, and 10 meV an atom lower than without spin, but that state isn't used.", "method": "Plane-wave PAW DFT in our DFT code. rev-vdW-DF2 made the structures and vibrations, from starts that learned potentials proposed, and r²SCAN+rVV10, optB88-vdW and RPBE are single points on those structures. optB88-vdW is close kin to rev-vdW-DF2, so their agreement shows little, and RPBE has no dispersion, so it binds large fragments too weakly. A star marks what is adsorbed. Each fragment is alone in its cell on a clean face, where a film that grows is crowded and rough. Energies are electronic, with no zero-point energy unless they say so. The slab is Ti54Si36, with its lowest 48 atoms held, in a cell of 1.44 nm² by 25 Å, with a dipole correction. Its k-mesh is 2×2 shifted for structures and 3×3 shifted for energies, which are extrapolated from a Gaussian smearing of 0.2 eV. Each energy had a search for lower electronic states. rev-vdW-DF2's also tested for a magnet, and the other methods have spin only where it found one. Wavenumbers are with the slab held still, so by the reduced mass the stretch of a bond to one of its atoms is too low, by up to about half where that atom is much the lighter. Reactants and products are each at their lowest found, and apart, from runs that aren't among those timed here. Atoms count as bonded within 1.22 times the sum of their covalent radii plus 0.1 Å, and hollows of different stacking aren't told apart.", "search": "The learned potential PET-MAD began 18 scans and 40 guesses with the bonds half made, and refined the lowest, which it also tried at 24 other places. Another learned potential climbed from 32 copies of the lowest tops. DFT tried 2 of the lowest paths, and a lower one may exist. Moves between sites and conformers are taken to be faster than the step. One calculator jumped between all these structures, which is the likely cause of any warning on its trajectory's energy.", "known_errors": ["Against 15 barriers of small molecules on Ru, Rh, Ir and NiAl, derived from measurements (three are those of functionals that match molecular beams, one of them RPBE), the mean absolute error was 0.41 eV (46% of the mean size) in rev-vdW-DF2, 0.50 (55%) in r²SCAN+rVV10, 0.35 (39%) in optB88-vdW and 0.16 (18%) in RPBE. On average rev-vdW-DF2 put the 7 from the gas 0.56 eV (77%) too low, the 5 splittings on the surface 0.29 eV (31%) too low and the 3 recombinations 0.28 eV (22%) too high. In rev-vdW-DF2, 29 differences between them of over 0.2 eV (0.87 on average) were 58% off, and 86% had the right sign. So rev-vdW-DF2 missed our pass mark (0.2 eV and 25%, with differences under 50% off and 85% right in sign). RPBE met it. Trends between faces are barely tested. No measured case had a halogen, a precursor or a large ligand, or was on Mo or a silicide.", "A random 162 steps were searched again on PET-MAD alone, about three times as hard and from another seed. In rev-vdW-DF2 its top was over 0.1 eV lower (about 14% of a typical barrier) in 24, and that much higher in 11. Only 10 of the lower ones were converged saddles that lead to the products, and those were at most 0.5 eV lower.", "As a test of the program alone, VASP made r²SCAN+rVV10 single points on the same structures for 1099 steps of smaller fragments without spin. Its barriers differed from our DFT code's by a mean 0.004 eV (0.6% of their mean size), and by at most 0.03."], "outcome": "The top is a saddle that was converged on DFT's forces, with a negative curvature along its mode. DFT relaxations from its two sides gave the structures before and after it. Those could stop at 0.05 eV/Å, so either may be a shelf and no true minimum.", "top_above_the_reactants_eV": {"rev-vdW-DF2": 0.17, "r²SCAN+rVV10": 0.1, "optB88-vdW": 0.1, "RPBE": 0.03, "range": "0.14 eV, of values near zero (0.07 eV without RPBE)"}, "reaction_energy_eV": {"rev-vdW-DF2": -2.24, "r²SCAN+rVV10": -2.36, "optB88-vdW": -2.28, "RPBE": -2.03, "range": "0.33 eV, 15% of their mean size (0.12 eV without RPBE)", "signs": "agree"}, "rates": {"about": "By transition-state theory, at kT/h over the highest in free energy of the top and the two sides, with no tunnelling, diffusion or count of equivalent paths. Where two fragments meet, a constant is per site, and is to be multiplied by both coverages. The adsorbate's atoms vibrate harmonically on a rigid slab, with imaginary modes and those under 50 cm⁻¹ raised to that, which understates the entropy of what is loosely bound.", "°C": [200, 300, 400], "forward": {"rev-vdW-DF2_zero_point_change_to_the_top_eV": -0.05, "rev-vdW-DF2_prefactor_over_the_top_at_300_°C_per_s": "4.1e+12", "log10_rate_constant_per_s": {"rev-vdW-DF2": [11.4, 11.6, 11.8], "r²SCAN+rVV10": [12.1, 12.2, 12.3], "optB88-vdW": [12.1, 12.2, 12.3], "RPBE": [12.8, 12.8, 12.8], "range": [1.4, 1.2, 1.0], "range_without_RPBE": [0.7, 0.6, 0.5]}}, "backward": {"rev-vdW-DF2_zero_point_change_to_the_top_eV": -0.01, "rev-vdW-DF2_prefactor_over_the_top_at_300_°C_per_s": "7.1e+12", "log10_rate_constant_per_s": {"rev-vdW-DF2": [-12.7, -8.2, -5.1], "r²SCAN+rVV10": [-13.3, -8.7, -5.5], "optB88-vdW": [-12.4, -7.9, -4.8], "RPBE": [-9.1, -5.2, -2.5], "range": [4.2, 3.5, 3.0], "range_without_RPBE": [0.9, 0.8, 0.7]}}}, "in_rev-vdW-DF2": {"apart": {"COOH*": "O to 3 Ti; C to 1 Si and 2 Ti", "CO*": "C to 3 Ti; O to 2 Ti", "OH*": "O to 3 Ti"}, "along_the_path": {"before": {"eV_against_the_top_on_the_structures_mesh": -0.15, "parting_C2–O3_Å": 1.47, "bonded": "O to 1 Ti (×2); C to 3 Ti"}, "top": {"eV_against_the_top_on_the_structures_mesh": 0.0, "parting_C2–O3_Å": 1.8, "bonded": "O to 1 Ti (×2); C to 3 Ti"}, "after": {"eV_against_the_top_on_the_structures_mesh": -0.87, "parting_C2–O3_Å": 3.0, "bonded": "O to 1 Ti (×2); C to 2 Ti"}}, "at_the_top": {"bonds_to_the_slab_Å": {"O1–Ti(s)": [1.98], "C2–Ti(s)": [2.08, 2.23, 2.52], "O3–Ti(s)": [1.97]}, "own_bonds_Å": {"O1–C2": 1.29, "O3–H4": 0.98}, "bader_charge_e": -1.39, "bader_charges_e": {"O1": -1.14, "C2": 0.21, "O3": -1.02, "H4": 0.56}, "work_function_eV": {"clean": 4.54, "with_it": 4.68}, "d_band_centre_of_the_bonded_atoms_when_clean_eV": 0.95, "moment_of_the_cell_μB": {"clean": 2.07, "with_it": 1.42}, "largest_move_of_a_slab_atom_Å": 0.23, "wavenumbers_cm-1": "357i 169 183 263 346 427 484 527 545 811 1249 3591", "structure_Å": "O1 0.00 0.00 1.87; C2 0.16 1.17 1.35; O3 -1.30 2.06 1.92; H4 -1.74 1.39 2.49; Ti(s) -0.17 -0.56 -0.02; Ti(s) -1.73 2.14 0.00; Ti(s) 1.33 2.10 -0.10"}}, "doubts": ["Some of these results are doubtful; see the notes after them."], "notes_on_the_results": {"doubts": ["COOH* has no spin in r²SCAN+rVV10, which would make the slab a stronger magnet. Its energy includes rev-vdW-DF2's change with spin less the clean slab's, of -0.01 eV.", "COOH* had the program's warning on its electronic state: unconfirmed state.", "CO* has no spin in r²SCAN+rVV10, which would make the slab a stronger magnet. Its energy includes rev-vdW-DF2's change with spin less the clean slab's, of -0.01 eV.", "CO* had the program's warning on its electronic state: unconfirmed state.", "OH* has no spin in r²SCAN+rVV10, which would make the slab a stronger magnet. Its energy includes rev-vdW-DF2's change with spin less the clean slab's, of -0.04 eV.", "OH* had the program's warning on its electronic state: unconfirmed state.", "The top has no spin in r²SCAN+rVV10, which would make the slab a stronger magnet. Its energy includes rev-vdW-DF2's change with spin less the clean slab's, of -0.01 eV.", "The top had the program's warning on its electronic state: unconfirmed state."]}, "run_times": ["a search for a fragment's poses with the learned potential PET-MAD (94 atoms): 915 s on 16 vCPUs (Intel Xeon).", "a search for a step's saddles with the learned potential PET-MAD (94 atoms): 1,233 s on 16 vCPUs (AMD EPYC).", "rev-vdW-DF2 search for a saddle and its ends in our DFT code, with the learned potential PET-MAD choosing the steps (94 atoms): 2,527 s on 16 vCPUs (AMD EPYC).", "rev-vdW-DF2 relaxation of a slab in our DFT code (90 atoms): 360 s on 16 vCPUs (AMD EPYC).", "rev-vdW-DF2 single point on a slab in our DFT code, with a search for lower electronic states, 5 runs (90 to 94 atoms): 38 to 9,352 s each on 16 vCPUs (AMD EPYC, Intel Xeon).", "r²SCAN+rVV10 single point on a slab in our DFT code, with a search for lower electronic states, 2 runs (90 to 94 atoms): 271 to 334 s each on 16 vCPUs (Intel Xeon).", "optB88-vdW single point on a slab in our DFT code, with a search for lower electronic states, 2 runs (90 to 94 atoms): 889 to 1,163 s each on 16 vCPUs (AMD EPYC).", "RPBE single point on a slab in our DFT code, with a search for lower electronic states, 2 runs (90 to 94 atoms): 1,175 to 2,600 s each on 16 vCPUs (AMD EPYC, Intel Xeon).", "searches for saddles and their ends with a learned potential, and not DFT (94 atoms): 19 s on one shared H100.", "rev-vdW-DF2 force constants of an adsorbate by finite differences in our DFT code (94 atoms): 2,434 s on 16 vCPUs (Intel Xeon)."]}